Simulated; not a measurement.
{"formula": "Mn3Ir", "space_group": "P6_3/mmc", "property": "relaxed structure and formation energy", "method": {"name": "r²SCAN", "program": "dft", "known_error": "On magnetic metals in our tests, it missed measured formation enthalpies by 0.08 eV per atom and volumes by 2% on average. Its competing phases and elements may have used any of our builds. Put on one zero, their energies agreed within 0.13 meV per atom in nine of ten, but about one magnetic run in fifty ended in another state."}, "notes": ["In our tests the cohesive energies of 22 transition metals missed by 0.4 eV per atom on average, and a compound carries its elements' errors in proportion.", "The states at the Fermi level are averaged over about 0.1 eV.", "The formation energy is relative to antiferromagnetic δ-Mn (lower in r²SCAN than its usual form) and fcc Ir.", "r²SCAN can give a metal moments that are too large, or that the real one lacks, and can choose the wrong order.", "r²SCAN's large moments on Mn made several metals' volumes over 5% too large in our tests."], "caution": "Some of these results are doubtful; see the notes after them.", "structure": {"cell": {"a": 5.433, "c": 4.42}, "sites": [["Mn", "6h", 0.8305, 0.661, 0.25], ["Ir", "2c", "1/3", "2/3", 0.25]], "relaxed_in": "r²SCAN", "before_relaxation": {"source": "a calculated one from the Materials Project", "space_group": "P6_3/mmc", "cell": {"a": 5.489, "c": 4.261}, "sites": [["Mn", "6h", 0.8293, 0.6586, 0.25], ["Ir", "2c", "1/3", "2/3", 0.25]]}}, "values": {"formation_energy_eV_per_atom": -0.335, "energy_above_hull_meV_per_atom": 28, "cohesive_energy_eV_per_atom": 4.54, "band_gap_eV": 0.0, "states_at_fermi_level_per_eV_per_atom": 0.51, "unenhanced_sommerfeld_coefficient_mJ_per_K2_per_mol_of_atoms": 1.21, "density_g_per_cm3": 10.49, "volume_Å3_per_atom": 14.13, "magnetic_order": "ferrimagnetic", "kind_of_order_is_decided_in_this_method": true, "net_moment_μB_per_formula_unit": 4.01, "formation_energy_with_spin_orbit_eV_per_atom": -0.332, "band_gap_with_spin_orbit_eV": 0.0, "states_at_fermi_level_with_spin_orbit_per_eV_per_atom": 0.53, "dimensions_of_bonding": 3, "is_polar": false, "nearest_neighbours_Å": {"Mn–Mn": 2.67, "Mn–Ir": 2.69}, "neighbours": {"Mn": "8 Mn (2 at 2.67, 4 at 2.73 and 2 at 2.76 Å) and 4 Ir (2 at 2.69 and 2 at 2.72 Å) [anticuboctahedron]", "Ir": "12 Mn (6 at 2.69 and 6 at 2.72 Å) [anticuboctahedron]"}, "shortest_distances_of_other_pairs_Å": {"Ir–Ir": 3.84}, "lowest_mixture_of_other_formulas": [{"formula": "Mn5Ir", "space_group": "Cmmm", "share_of_atoms": 0.5, "formation_energy_eV_per_atom": -0.23, "structure_is_from": "Alexandria"}, {"formula": "Mn2Ir", "space_group": "Cmmm", "share_of_atoms": 0.5, "formation_energy_eV_per_atom": -0.42, "structure_is_from": "our own calculations"}], "energy_above_that_mixture_meV_per_atom": -10}, "measured": ["Measured on IrMn3 (L12 (AuCu3 type), Pm-3m): band gap 0 eV (metallic, no gap).", "Measured on IrMn3 (L12 (AuCu3 type), Pm-3m): density 11070 kg/m³."], "notes_on_the_results": {"notes": ["DFT reaches this structure both by itself and after a learned potential has taken the relaxation's first steps. No distortion of lower symmetry was looked for, except any that an order of spins or orbitals brings, so the crystal may be unstable against one.", "The values with spin–orbit coupling rest on a further run, with no atom moved and the spins started along c. All the others leave it out. The coupling's change in the states at the Fermi level is only rough, above all near a band's edge, since its tetrahedra aren't corrected for the bands' curvature.", "The hull is built from a list of measured and predicted phases of these elements, in the same method. Most of those were relaxed by a learned potential and then loosely by DFT, which in a few left the potential's cell as it was. Where a further search of such a phase's structure and magnetic order ended lower and lowers the hull, that result counts.", "The crystal lies 28 meV per atom above another structure of this formula, one built by analogy with a form of Re₃Ir, in space group Pm-3m. That structure has a formation energy of −0.363 eV per atom and 13.9 Å³ per atom, and is listed with 4 atoms in its primitive cell. On its own mesh of k-points, that structure's gap is zero in r²SCAN.", "A non-collinear magnetic order, of which none was calculated, is likely to be lower.", "In its magnetic order, a distortion strains the crystal by up to 1.0% and shifts atoms by up to 0.06 Å, which is averaged out in the structure that is given."]}, "run_times": {"relaxation_and_ground_state": ["r²SCAN single point, 38 runs: from 5 s (8 atoms, 640 k-points, light settings) to 82 s (8 atoms, 640 k-points, spin-polarised, light settings) on 4 vCPUs, summing to 14 min.", "r²SCAN single point, 12 runs (spin-polarised, light settings): from 5 s (8 atoms, 441 k-points) to 41 s (16 atoms, 320 k-points) on 16 vCPUs, summing to 3.0 min.", "r²SCAN single point, 2 runs (16 atoms, spin-polarised, light settings): 3 s (240 k-points) and 4 s (288 k-points) on one H100 GPU.", "r²SCAN relaxation, 16 runs (spin-polarised): from 9 s (8 atoms, 175 k-points, 6 steps) to 4.3 min (8 atoms, 576 k-points, 12 steps) on 4 vCPUs, summing to 20 min.", "r²SCAN relaxation, 6 runs (spin-polarised): from 18 s (16 atoms, 180 k-points, 5 steps) to 41 s (8 atoms, 768 k-points, 5 steps) on 16 vCPUs, summing to 2.9 min.", "r²SCAN single point, 2 runs (spin-polarised, light settings): 2.6 min (8 atoms, 640 k-points) and 7.2 min (16 atoms, 320 k-points) on 16 vCPUs (Intel Xeon).", "r²SCAN single point, 2 runs (8 atoms, 640 k-points, spin-polarised, light settings): 45 to 52 s each on one H100 GPU.", "r²SCAN single point (8 atoms, 441 k-points, spin-polarised, light settings): 72 s on 4 vCPUs (AMD EPYC 7R43).", "r²SCAN single point, with its SCF unconverged, 3 runs (8 atoms, 640 k-points, spin-polarised, light settings): 5.7 to 40 min each on 4 vCPUs (AMD EPYC), summing to 72 min.", "r²SCAN single point with band energies (8 atoms, 768 k-points, bands at 317 k-points, spin-polarised): 17 s on 16 vCPUs (AMD EPYC).", "r²SCAN single point with density of states (8 atoms, 216 k-points, 1,728-point k-mesh for the density of states, spin-polarised): 19 s on 4 vCPUs (AMD EPYC 9R45).", "r²SCAN+SOC single point with density of states (8 atoms, 216 k-points, 1,728-point k-mesh for the density of states): 13 s on one H100 GPU.", "Together these used 11 vCPU-hours and 2.0 min of an H100."]}}